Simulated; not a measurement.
{"material": "amorphous SiO₂/largely crystalline HfO₂ with an oxide layer of 75% Y and 25% Rb", "family": "dipole layers between amorphous silica and largely crystalline hafnia", "design": {"dopant": "Y", "codopant": "Rb", "share": 25}, "added_cations_1e14_per_cm2": {"Rb": 1.81, "Y": 5.44}, "method": "Learned potentials made this structure. NEP89 quenched the two films, and PET-MAD relaxed them, and then, with every mass set to 25 u, melted the middle of the stack at 5000 K, held it at 3200 K for 4.5 ps, cooled it to 1400 K in 9 ps and then to 100 K, and relaxed it. r²SCAN at 500 eV (PAW, Γ point, dipole correction) then relaxed it for up to 12 steps, towards 0.12 eV/Å. Atoms tagged 0 stayed where the potentials put them, and those tagged 2 moved as one body. The undoped stacks' and crystalline oxides' values were calculated beforehand in the DFT code, with the same PAW files. A threshold shift is the vacuum step of a blank, which is the same stack with a layer of HfO₂, less this stack's.", "check_against_measurements": "This method missed its check: for six elements, differences between mean shifts were 0.32 V off, where 0.25 was allowed and predicting no change gives 0.44. That supports a large change's direction, and not its size. The other quantities are unchecked. No measured shift was compared for Rb. Measured with Y alone, in other stacks: −0.14 V for 0.1 nm of its oxide, and −0.22 V for 0.7 nm (Zheng et al., IEEE Transactions on Electron Devices, 2022).", "limits": "There is no silicon channel, gate metal or fixed charge, and the layer was put at the interface by hand. The potentials have no explicit long-range electrostatics. PET-MAD's energies favour large dipoles more than r²SCAN's do, so it probably exaggerates differences between layers. The slab's free faces can set its gap. The melt's height is fixed by an assumed volume for each oxide, which the added thickness mostly repeats.", "note": "This is one small glass. Its step scatters from glass to glass by 0.6 to 1.2 V, depending on the layer, so only the mean of many is a prediction. A state's shares are as the DFT code divides it among the atoms, and another division would give other shares.", "zero_of_the_shifts": "The blank only adds HfO₂ to HfO₂, which should shift nothing, yet its vacuum step lies 0.26 ± 0.05 V from that of the stack with no layer, for an unknown cause. So the zero of these shifts is unsure by about that much, and those from the blank were mostly more negative than the measured ones.", "threshold_shift_of_all_cells_V": {"mean": -1.014, "standard_error": 0.09, "cells": 125, "mean_from_the_stack_with_no_layer": -0.749}, "r2SCAN": {"vacuum_step_hafnia_less_silica_eV": -1.133, "slab_gap_eV": 4.515, "highest_filled_state_shares": {"Si": 0.0, "O": 0.95, "Hf": 0.04, "Y": 0.01, "Rb": 0.0}, "lowest_empty_state_shares": {"Si": 0.0, "O": 0.4, "Hf": 0.6, "Y": 0.0, "Rb": 0.0}, "threshold_shift_V": -0.72, "largest_force_left_eV_per_angstrom": 0.077, "dopants": {"Rb": {"effective_coordination_number": 6.16, "oxygen_bond_angstrom": 2.913, "share_of_its_oxygens_on_Si": 0.62, "share_of_its_oxygens_on_Hf": 0.38}, "Y": {"effective_coordination_number": 4.84, "oxygen_bond_angstrom": 2.235, "share_of_its_oxygens_on_Si": 0.37, "share_of_its_oxygens_on_Hf": 0.67}}, "Si_O_Si_bridges": 42, "oxygens_on_one_Si": 12, "O_O_bonds": 0}, "structure_from_the_learned_potentials": {"cell_angstrom": [10.5, 10.5, 29.0], "elements": "Si Si Si O O O O O Si O O O O O O O O O Si O Si O O O Si O O O O O Si O Si O O Si Si O Si Si Si O O O Si O O O Si O O Si O Si Si O O O O O O O O Si O O O Si Si O Si Si Hf O O Hf Hf O Hf O O O O O O Hf O Hf O Hf Hf O O Hf Hf O O O O Hf O O Hf O O O O Hf Hf Hf O Hf O O O O O Hf O O O O O Hf O Hf Hf O Hf O O O Hf O Hf O O O O O Hf O O O Y Rb O Y O Rb Y Y O O O O Y O O O Y O", "tags": "101000110010010110110100101010110101100011110110011011010001100101011000122122212221121222221212122211121121112211112121112121221111222221211121111111111111111111", "positions_angstrom": [[4.233, 8.831, 10.99], [5.356, 6.507, 5.695], [5.608, 1.538, 9.036], [4.18, 5.397, 5.534], [1.628, 4.806, 5.462], [1.114, 8.47, 7.629], [4.971, 2.539, 10.096], [3.584, 1.285, 14.805], [8.049, 5.33, 5.907], [6.78, 2.412, 8.36], [6.667, 8.304, 16.62], [6.089, 2.103, 5.843], [2.906, 4.525, 7.758], [3.398, 3.021, 11.942], [0.042, 10.028, 5.83], [9.472, 2.136, 16.258], [5.429, 9.353, 11.934], [6.75, 5.894, 5.102], [2.73, 5.588, 8.984], [3.09, 9.954, 10.703], [1.043, 8.726, 6.037], [5.123, 8.172, 9.732], [2.514, 9.02, 5.478], [9.442, 9.755, 8.163], [0.935, 1.959, 9.221], [4.476, 9.098, 7.381], [3.392, 7.665, 11.714], [7.927, 3.803, 6.415], [1.638, 3.252, 13.768], [8.487, 1.21, 6.612], [10.453, 4.658, 10.366], [0.839, 0.754, 10.251], [0.017, 8.71, 8.787], [8.384, 0.236, 15.023], [3.513, 2.834, 5.821], [2.905, 3.988, 13.142], [8.242, 1.849, 15.176], [0.571, 7.324, 5.376], [4.574, 1.642, 6.194], [4.758, 7.742, 8.215], [3.578, 3.25, 10.332], [10.087, 4.926, 11.888], [6.252, 0.325, 9.929], [6.251, 1.247, 12.476], [0.358, 5.767, 5.815], [0.039, 3.128, 9.854], [0.779, 8.777, 10.189], [5.62, 6.753, 7.278], [9.351, 6.058, 8.341], [2.456, 2.534, 9.396], [9.068, 5.064, 9.541], [4.083, 9.208, 5.8], [1.266, 5.512, 9.758], [3.042, 6.893, 13.086], [9.804, 0.37, 7.034], [9.53, 7.465, 9.068], [4.896, 7.964, 5.076], [0.142, 5.61, 7.436], [4.504, 1.344, 7.799], [0.481, 0.099, 15.188], [4.324, 4.211, 14.098], [0.369, 1.413, 7.739], [4.37, 0.25, 5.376], [5.546, 5.482, 14.027], [9.456, 5.36, 5.08], [0.93, 9.97, 12.536], [3.315, 7.041, 8.381], [1.452, 9.993, 11.037], [6.602, 10.493, 11.556], [8.207, 6.273, 7.227], [3.06, 4.377, 6.135], [7.349, 2.369, 6.824], [6.159, 7.738, 18.466], [9.9, 5.216, 23.868], [6.403, 8.023, 23.923], [8.229, 10.407, 19.781], [1.154, 9.174, 23.492], [9.902, 10.466, 23.869], [8.151, 3.924, 23.497], [8.693, 7.254, 14.025], [1.152, 7.705, 22.102], [1.15, 5.18, 21.91], [2.901, 5.217, 23.864], [9.612, 8.435, 16.22], [6.602, 9.2, 19.747], [2.902, 1.341, 22.394], [2.849, 0.886, 20.146], [8.154, 9.174, 23.497], [6.399, 2.774, 23.924], [6.401, 1.338, 22.399], [1.151, 3.925, 23.492], [8.149, 2.453, 22.11], [0.989, 0.636, 17.903], [2.903, 6.591, 22.394], [8.044, 5.253, 19.621], [4.66, 10.43, 21.911], [0.644, 3.503, 18.867], [2.903, 8.027, 23.919], [4.657, 5.181, 21.912], [4.652, 3.924, 23.494], [2.921, 6.359, 20.292], [4.619, 6.38, 18.238], [0.929, 10.335, 19.756], [8.152, 7.704, 22.108], [9.694, 5.353, 15.868], [8.554, 3.844, 18.255], [8.151, 5.177, 21.914], [2.855, 7.62, 18.431], [8.02, 7.034, 15.979], [1.698, 1.654, 14.949], [4.654, 7.705, 22.106], [9.9, 1.338, 22.396], [1.881, 8.68, 19.706], [9.899, 5.943, 20.196], [8.448, 2.838, 13.945], [6.279, 4.02, 19.471], [8.151, 10.428, 21.914], [9.786, 10.381, 16.901], [6.401, 5.215, 23.871], [9.846, 1.061, 20.366], [6.397, 6.469, 20.258], [7.841, 6.518, 18.062], [1.15, 10.43, 21.91], [10.219, 3.793, 17.099], [9.905, 8.026, 23.92], [4.792, 0.089, 19.703], [4.655, 9.174, 23.494], [1.15, 2.453, 22.103], [1.257, 5.153, 19.754], [4.427, 8.995, 18.526], [4.683, 1.433, 18.215], [9.75, 9.415, 18.879], [6.403, 6.588, 22.398], [4.652, 2.455, 22.104], [9.901, 6.589, 22.396], [6.402, 10.464, 23.873], [2.903, 10.467, 23.862], [6.5, 1.209, 20.197], [2.9, 2.777, 23.918], [4.523, 6.742, 13.835], [4.662, 5.116, 19.831], [3.122, 3.927, 19.538], [9.902, 2.776, 23.921], [2.291, 8.336, 16.746], [2.574, 2.252, 18.312], [7.42, 7.128, 11.04], [6.546, 5.044, 12.854], [5.39, 2.207, 14.048], [6.535, 5.688, 15.302], [4.416, 9.195, 15.291], [6.731, 2.373, 18.091], [9.517, 9.465, 13.564], [1.396, 6.067, 17.943], [6.753, 2.202, 15.808], [8.102, 0.664, 17.932], [3.716, 4.859, 10.072], [8.717, 4.939, 13.532], [2.538, 5.434, 12.612], [1.567, 2.938, 16.452], [8.03, 9.835, 11.917], [0.86, 7.106, 15.893], [1.937, 7.474, 14.056]]}, "structure_after_r2SCAN": {"cell_angstrom": [10.5, 10.5, 29.0], "elements": "Si Si Si O O O O O Si O O O O O O O O O Si O Si O O O Si O O O O O Si O Si O O Si Si O Si Si Si O O O Si O O O Si O O Si O Si Si O O O O O O O O Si O O O Si Si O Si Si Hf O O Hf Hf O Hf O O O O O O Hf O Hf O Hf Hf O O Hf Hf O O O O Hf O O Hf O O O O Hf Hf Hf O Hf O O O O O Hf O O O O O Hf O Hf Hf O Hf O O O Hf O Hf O O O O O Hf O O O Y Rb O Y O Rb Y Y O O O O Y O O O Y O", "tags": "101000110010010110110100101010110101100011110110011011010001100101011000122122212221121222221212122211121121112211112121112121221111222221211121111111111111111111", "positions_angstrom": [[4.259, 8.827, 10.966], [5.356, 6.507, 5.695], [5.614, 1.528, 9.033], [4.18, 5.397, 5.534], [1.628, 4.806, 5.462], [1.114, 8.47, 7.629], [4.987, 2.535, 10.09], [3.652, 1.306, 14.794], [8.049, 5.33, 5.907], [6.78, 2.412, 8.36], [6.714, 8.261, 16.557], [6.089, 2.103, 5.843], [2.906, 4.525, 7.758], [3.391, 2.998, 11.913], [0.042, 10.028, 5.83], [9.569, 2.127, 16.211], [5.447, 9.346, 11.922], [6.75, 5.894, 5.102], [2.744, 5.585, 8.984], [3.122, 9.955, 10.677], [1.043, 8.726, 6.037], [5.152, 8.168, 9.718], [2.514, 9.02, 5.478], [9.442, 9.755, 8.163], [0.953, 1.954, 9.207], [4.476, 9.098, 7.381], [3.408, 7.65, 11.654], [7.927, 3.803, 6.415], [1.68, 3.262, 13.77], [8.487, 1.21, 6.612], [10.477, 4.65, 10.347], [0.864, 0.751, 10.236], [0.017, 8.71, 8.787], [8.462, 0.224, 14.99], [3.513, 2.834, 5.821], [2.945, 3.978, 13.117], [8.331, 1.835, 15.144], [0.571, 7.324, 5.376], [4.574, 1.642, 6.194], [4.758, 7.742, 8.215], [3.589, 3.238, 10.31], [10.149, 4.917, 11.874], [6.257, 0.309, 9.914], [6.29, 1.23, 12.455], [0.358, 5.767, 5.815], [0.057, 3.125, 9.83], [0.797, 8.773, 10.177], [5.62, 6.753, 7.278], [9.351, 6.058, 8.341], [2.474, 2.525, 9.37], [9.083, 5.055, 9.535], [4.083, 9.208, 5.8], [1.283, 5.514, 9.746], [3.116, 6.874, 13.035], [9.804, 0.37, 7.034], [9.531, 7.465, 9.066], [4.896, 7.964, 5.076], [0.142, 5.61, 7.436], [4.504, 1.344, 7.799], [0.558, 0.084, 15.14], [4.369, 4.203, 14.062], [0.369, 1.413, 7.739], [4.37, 0.25, 5.376], [5.614, 5.447, 13.956], [9.456, 5.36, 5.08], [0.983, 9.969, 12.512], [3.315, 7.041, 8.381], [1.486, 9.988, 11.01], [6.629, 10.475, 11.535], [8.207, 6.273, 7.227], [3.06, 4.377, 6.135], [7.349, 2.369, 6.824], [6.218, 7.69, 18.402], [9.963, 5.145, 23.814], [6.467, 7.952, 23.869], [8.315, 10.355, 19.723], [1.217, 9.103, 23.438], [9.965, 10.395, 23.815], [8.214, 3.852, 23.442], [8.733, 7.231, 13.963], [1.215, 7.633, 22.047], [1.214, 5.109, 21.856], [2.964, 5.145, 23.809], [9.676, 8.413, 16.157], [6.685, 9.157, 19.663], [2.965, 1.27, 22.339], [2.927, 0.834, 20.091], [8.217, 9.102, 23.442], [6.462, 2.702, 23.87], [6.464, 1.266, 22.344], [1.214, 3.853, 23.437], [8.213, 2.382, 22.056], [1.084, 0.6, 17.852], [2.966, 6.519, 22.339], [8.106, 5.22, 19.558], [4.723, 10.358, 21.857], [0.716, 3.451, 18.835], [2.966, 7.955, 23.865], [4.72, 5.11, 21.858], [4.715, 3.853, 23.44], [2.992, 6.311, 20.237], [4.677, 6.329, 18.165], [1.012, 10.287, 19.706], [8.216, 7.632, 22.053], [9.745, 5.344, 15.839], [8.633, 3.816, 18.209], [8.214, 5.106, 21.859], [2.918, 7.572, 18.39], [8.089, 7.011, 15.926], [1.761, 1.646, 14.928], [4.718, 7.634, 22.051], [9.963, 1.267, 22.342], [1.914, 8.608, 19.658], [9.961, 5.897, 20.132], [8.521, 2.813, 13.904], [6.34, 3.986, 19.401], [8.214, 10.357, 21.86], [9.881, 10.356, 16.854], [6.464, 5.143, 23.816], [9.919, 1.009, 20.31], [6.453, 6.43, 20.197], [7.901, 6.474, 17.994], [1.213, 10.358, 21.855], [10.303, 3.783, 17.068], [9.968, 7.955, 23.865], [4.876, 0.04, 19.65], [4.719, 9.103, 23.44], [1.213, 2.382, 22.048], [1.329, 5.104, 19.705], [4.482, 8.93, 18.519], [4.766, 1.368, 18.162], [9.831, 9.369, 18.823], [6.466, 6.517, 22.343], [4.716, 2.384, 22.05], [9.964, 6.518, 22.341], [6.466, 10.393, 23.818], [2.966, 10.396, 23.808], [6.583, 1.158, 20.137], [2.963, 2.705, 23.863], [4.626, 6.722, 13.722], [4.728, 5.078, 19.775], [3.194, 3.885, 19.486], [9.965, 2.705, 23.867], [2.336, 8.325, 16.728], [2.661, 2.212, 18.264], [7.429, 7.105, 11.058], [6.601, 4.963, 12.79], [5.468, 2.207, 14.036], [6.601, 5.654, 15.23], [4.466, 9.19, 15.246], [6.812, 2.323, 18.058], [9.563, 9.443, 13.524], [1.463, 6.01, 17.889], [6.839, 2.181, 15.776], [8.208, 0.642, 17.882], [3.737, 4.847, 10.055], [8.769, 4.912, 13.5], [2.588, 5.42, 12.577], [1.655, 2.939, 16.421], [8.054, 9.806, 11.882], [0.936, 7.08, 15.856], [2.062, 7.471, 14.049]]}, "run_times": ["melt and quench of 2 cells with the learned potential PET-MAD, 64 runs (162 atoms): 2,376 to 4,956 s each on 4 vCPUs (AMD EPYC, Intel Xeon).", "r²SCAN relaxation, 126 runs (162 atoms): 130 to 880 s each on 16 vCPUs (AMD EPYC, Intel Xeon).", "HSE06 single point, 4 runs (162 atoms): 788 to 1,684 s each on 16 vCPUs (Intel Xeon)."]}